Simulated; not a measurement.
{"material": "I4/mcm Ta₂B(001) on P4/mmm MnPt(001)", "family": "joints between two conductors", "design": {"substrate": "MnPt", "film": "Ta2B", "fit": 1}, "method": "One abrupt interface between two stoichiometric slabs in vacuum, at 0 K, with the film strained to the substrate. Indices are on the axes of each space group's standard setting. Each crystal was relaxed beforehand in r²SCAN+rVV10 in VASP. The learned potential PET-MAD ranked its faces and endings, and with D3 chose the arrangement, and but for magnetic metals and some other magnets set the film's thinning and inner displacements and each slab's far face, which DFT holds as they are. r²SCAN+rVV10 in our DFT code (PAW, 480 eV, dipole correction) relaxed up to 6 Å on each side of the interface, and the same atoms of each slab alone, for up to three pairs of endings. The values are those of the pair with the highest work of separation less the cost of its two cuts, which is the potential's less what the bare slabs gain in DFT.", "check_against_measurements": {"summary": "The works were compared with published values for 30 pairs. The 6 pairs of solid elements, whose values rest on estimated surface energies, were 0.27 J/m² off (root mean square), but the 24 of a metal on a carbide, nitride or boride, mostly measured as liquid drops and then raised by 28% (the median by which the solid metals' calculated surface energies exceed their liquids' measured surface tensions), were 1.3 J/m² too high on average, and their differences hardly beat predicting none (1.15 against 1.26 J/m²). The work functions of 41 faces, nearly all of elements, were 0.31 eV off, and 0.11 eV too low on average. Works between other compounds, and the distance, are unchecked. About a fifth of the library was added after this comparison: most of its magnets, ordered alloys and semimetals, every crystal of over 24 atoms, and those with Pr, Nd or a noble gas.", "properties": {"work of separation": {"bar": "missed, with an error in a change of 1.18 J/m², against a bar of 0.45 and 1.44 for predicting no change", "least_change_taken_as_resolved": "1.45 J/m²"}, "contact potential": {"bar": "missed, with an error in a change of 0.41 eV, against a bar of 0.30 and 0.82 for predicting no change", "least_change_taken_as_resolved": "0.45 eV"}}}, "warnings": ["r²SCAN often makes a magnetic metal's moments too large, as it may MnPt's.", "Nothing tests how far the two crystals would react in time, or whether this interface could be grown. Other faces, endings or oxygen contents can give very different values."], "substrate": {"formula": "MnPt", "space_group": "P4/mmm", "lattice_lengths_A": [2.826, 2.826, 3.649], "face": "(001)", "cells_in_the_ending": 1, "outer_planes_before_relaxing": "Mn₂, Pt₂ at 1.8 Å", "on_the_relaxed_bare_face": "each element's outermost atom lies at a depth of 0.0 Å for Mn and 1.8 Å for Pt", "bare_work_function_eV": 4.46}, "film": {"formula": "Ta2B", "space_group": "I4/mcm", "lattice_lengths_A": [5.768, 5.768, 4.861], "face": "(001)", "cells_in_the_ending": 1, "outer_planes_before_relaxing": "Ta₄, B₂ at 1.2 Å, Ta₄ at 2.4 Å", "on_the_relaxed_bare_face": "each element's outermost atom lies at a depth of 0.0 Å for Ta and 1.1 Å for B", "note": "The lattice lengths are the unstrained crystal's, and the bare levels the strained film's.", "bare_work_function_eV": 5.08}, "fit": "1 cell of Ta₂B(001) on 2 of MnPt(001), with [100] along [010], in 31.9 Å² and 62 atoms; the film is strained by −2.0% and −2.0% in the plane and +1.8% along its normal", "values": {"work_of_separation_J_per_m2": 3.99, "shortest_distance_across_A": 2.7, "contact_potential_eV": 0.63}, "standard_errors": {}, "definitions": {"work_of_separation_J_per_m2": "The energy to part the interface into two relaxed slabs, with the film still strained.", "shortest_distance_across_A": "The shortest distance between an atom of the substrate and one of the film.", "contact_potential_eV": "The film's work function less the substrate's, on the bare faces that join."}, "search": ["the learned potential PET-MAD, with D3's dispersion, relaxed 48 placings of 6 pairs of endings, and has a work of separation of 6.55 J/m² for this one", "MnPt ends, before relaxing and in one cell of its face, in Mn₂, Pt₂ at 1.8 Å", "Ta₂B ends, before relaxing and in one cell of its face, in Ta₄, B₂ at 1.2 Å, Ta₄ at 2.4 Å", "the potential has no spin, and was given V in place of Mn", "in the search, magnetic MnPt kept its bulk's structure throughout"], "other_endings": ["in the same DFT with Ta₂B ending in B, Ta₄ at 1.2 Å, B₂ at 2.4 Å (the cut goes through a plane of B₂, and leaves it partly filled, with B), which ranks 0.13 J/m² behind: contact potential +0.82 eV and work of separation 3.81 J/m², with a bare work function of 5.28 eV for Ta₂B and B–Mn nearest across (its joined cell's furthest atom, of B, moved 0.73 Å)", "in the same DFT with Ta₂B ending in B₂, Ta₄ at 1.2 Å, B₂ at 2.4 Å, which ranks 0.32 J/m² behind: contact potential +1.05 eV and work of separation 3.71 J/m², with a bare work function of 5.51 eV for Ta₂B and B–Mn nearest across (its joined cell's furthest atom, of Mn, moved 0.52 Å)"], "bonding": "shortest distance across 2.70 Å (Ta–Mn, the film's atom first); contacts within 1.17 times their covalent radii and 0.7 Å of both atoms' shortest: Ta–Mn 43.8 per nm² at 2.70–3.40 Å", "magnetism": ["bulk MnPt is antiferromagnetic, with 4.0 µB on Mn, which came lowest from 6 collinear starts in VASP's r²SCAN before it was relaxed, by 72 meV for each magnetic atom; longer and non-collinear orders weren't tried, and the real crystal's may differ", "in our DFT code's spheres, which differ from VASP's, its magnetic atoms nearest the interface have 3.6 to 4.0 µB on Mn, against 4.2 µB on Mn at the bare face; inside the slab they have 4.0 µB on Mn", "MnPt's cells are counted as magnetic ones, and its slab's moments needn't cancel", "with spins started as in the bulk, the joined cell has −1.4 µB, and its parts 0.0"], "moments_of_the_structures_atoms_bohr_magnetons": [0.0, 0.0, 4.02, -4.02, 0.0, 0.0, 4.03, -4.03, -0.0, -0.0, 4.0, -4.0, -0.0, -0.0, 3.63, -3.96, 0.0, 0.0, 4.02, -4.02, 0.0, 0.0, 4.03, -4.03, -0.0, -0.0, 4.0, -4.0, -0.0, -0.0, 3.63, -3.97, -0.0, -0.0, 0.02, 0.02, 0.02, 0.02, 0.0, 0.0, 0.0, 0.0, 0.0, 0.0, -0.0, -0.0, -0.0, -0.0, -0.0, -0.0, 0.01, 0.01, -0.01, -0.01, -0.01, -0.01, -0.03, -0.02, -0.08, -0.08, -0.08, -0.08], "structure": {"cell_A": [[3.996, 3.996, 0.0], [-3.996, 3.996, 0.0], [0.0, 0.0, 40.32]], "symbols": "Pt Pt Mn Mn Pt Pt Mn Mn Pt Pt Mn Mn Pt Pt Mn Mn Pt Pt Mn Mn Pt Pt Mn Mn Pt Pt Mn Mn Pt Pt Mn Mn B B Ta Ta Ta Ta B B Ta Ta Ta Ta B B Ta Ta Ta Ta B B Ta Ta Ta Ta B B Ta Ta Ta Ta", "substrate_atoms": 32, "positions_from_the_learned_potential_A": [[-2.0, 4.0, 7.46], [0.0, 2.0, 7.46], [0.0, 0.0, 9.28], [2.0, 2.0, 9.28], [-2.0, 4.0, 11.11], [0.0, 2.0, 11.11], [0.0, 0.0, 12.93], [2.0, 2.0, 12.93], [-2.0, 4.0, 14.76], [0.0, 2.0, 14.76], [0.0, 0.0, 16.58], [2.0, 2.0, 16.58], [-2.0, 4.0, 18.4], [0.0, 2.0, 18.4], [0.0, 0.0, 20.23], [2.0, 2.0, 20.23], [2.0, 4.0, 7.46], [0.0, 5.99, 7.46], [0.0, 4.0, 9.28], [-2.0, 2.0, 9.28], [2.0, 4.0, 11.11], [0.0, 5.99, 11.11], [0.0, 4.0, 12.93], [-2.0, 2.0, 12.93], [2.0, 4.0, 14.76], [0.0, 5.99, 14.76], [0.0, 4.0, 16.58], [-2.0, 2.0, 16.58], [2.0, 4.0, 18.4], [0.0, 5.99, 18.4], [0.0, 4.0, 20.23], [-2.0, 2.0, 20.23], [-1.99, 2.0, 32.86], [-1.99, 6.0, 32.86], [0.01, 5.35, 32.19], [0.01, 2.65, 32.19], [2.65, 4.0, 32.19], [-2.64, 4.0, 32.2], [-1.99, 6.0, 31.0], [-1.99, 2.0, 30.99], [0.01, 1.35, 29.72], [0.0, 6.64, 29.72], [-1.35, 4.0, 29.72], [1.36, 4.0, 29.72], [-1.99, 2.0, 28.44], [-1.99, 6.0, 28.44], [-0.0, 5.33, 27.24], [0.01, 2.67, 27.24], [2.67, 3.99, 27.24], [-2.66, 4.01, 27.24], [-1.99, 6.0, 25.92], [-1.99, 2.0, 26.06], [-0.01, 1.33, 24.79], [0.02, 6.68, 24.79], [-1.32, 3.98, 24.78], [1.32, 4.02, 24.79], [-1.99, 2.0, 23.54], [-1.99, 6.0, 23.68], [-0.01, 5.48, 22.32], [0.02, 2.52, 22.31], [2.52, 3.98, 22.31], [-2.51, 4.02, 22.31]], "relaxed_positions_A": [[-2.0, 4.0, 7.46], [0.0, 2.0, 7.46], [0.0, 0.0, 9.28], [2.0, 2.0, 9.28], [-2.0, 4.0, 11.11], [0.0, 2.0, 11.11], [0.0, 0.0, 12.93], [2.0, 2.0, 12.93], [-2.0, 4.0, 14.76], [0.0, 2.0, 14.76], [0.0, 0.0, 16.55], [2.0, 2.0, 16.55], [-2.0, 4.0, 18.38], [0.0, 2.0, 18.38], [0.0, 0.0, 20.13], [2.0, 2.0, 20.16], [2.0, 4.0, 7.46], [0.0, 5.99, 7.46], [0.0, 4.0, 9.28], [-2.0, 2.0, 9.28], [2.0, 4.0, 11.11], [0.0, 5.99, 11.11], [0.0, 4.0, 12.93], [-2.0, 2.0, 12.93], [2.0, 4.0, 14.76], [0.0, 5.99, 14.76], [0.0, 4.0, 16.55], [-2.0, 2.0, 16.55], [2.0, 4.0, 18.38], [0.0, 5.99, 18.38], [0.0, 4.0, 20.13], [-2.0, 2.0, 20.16], [-1.99, 2.0, 32.92], [-1.99, 6.0, 32.92], [0.0, 5.35, 32.25], [0.0, 2.64, 32.25], [2.65, 4.0, 32.25], [-2.64, 4.0, 32.26], [-1.99, 6.0, 31.06], [-1.99, 2.0, 31.05], [0.0, 1.35, 29.78], [0.0, 6.64, 29.78], [-1.35, 4.0, 29.78], [1.35, 4.0, 29.78], [-2.0, 2.0, 28.5], [-1.99, 6.0, 28.5], [-0.0, 5.32, 27.31], [0.01, 2.67, 27.31], [2.67, 3.99, 27.31], [-2.67, 4.0, 27.31], [-2.0, 6.0, 26.04], [-2.0, 2.0, 26.1], [-0.01, 1.33, 24.86], [0.01, 6.66, 24.86], [-1.33, 3.99, 24.86], [1.33, 4.01, 24.86], [-2.0, 2.0, 23.6], [-2.0, 6.0, 23.66], [-0.01, 5.46, 22.4], [0.01, 2.53, 22.4], [2.53, 3.99, 22.4], [-2.53, 4.01, 22.4]], "largest_force_eV_per_A": 0.045}, "run_times": ["structure search with the learned potential PET-MAD and D3 (62 atoms): 146 s on 16 vCPUs (AMD EPYC).", "r²SCAN+rVV10 relaxation of a slab in our DFT code, 7 runs (30 to 62 atoms): 34 to 1,179 s each on 16 vCPUs (AMD EPYC, Intel Xeon).", "r²SCAN+rVV10 single point of a slab in our DFT code, 7 runs (30 to 62 atoms): 21 to 216 s each on 16 vCPUs (AMD EPYC)."]}